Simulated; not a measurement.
{"formula": "LiTlRuCl6", "space_group": "P312", "property": "Mössbauer parameters", "of": {"nucleus": "99Ru"}, "method": {"name": "r²SCAN+rVV10", "program": "dft", "known_error": "In our tests its isomer shifts missed 11 measured ones by 0.06 mm/s on average, of a range of 1.9."}, "notes": ["The parameters are for atoms at rest. Velocities are for the γ ray of 89.4 keV. The coupling is eQVzz, for the excited level's tabulated quadrupole moment Q of +231 mb (Stone, IAEA, INDC(NDS)-0833, 2021).", "The hyperfine field rests on the calculated magnetic order, leaves out its orbital and dipolar parts, which can be as large, and isn't given as a value. In our tests on two oxides, with parallel spins, it was 0.9 and 2.9 times the measured one.", "The isomer shift is against Ru metal, from the density at the nucleus by a straight line that is fitted to the measured shifts of 11 sites. Four of those are complex ions, which we calculated in salts of our own choice. We haven't compared this nucleus's calculated couplings with measured ones.", "Spin–orbit coupling is left out, which can move the gradients at and beside Tl. In our tests it moved some heavy elements' by next to nothing, and Bi's in Bi₂Se₃ by over half.", "The gradients are those of the magnetic state, whose order, uneven filling of the orbitals or slight distortion can give a site a gradient or an asymmetry that the structure's symmetry forbids.", "The gradient at Ru depends on how its open d shell is filled, which spin–orbit coupling, left out here, can change. In our tests on four salts of Fe with nearly degenerate d orbitals, the splittings were mostly 1.6 to 3 times too large.", "The remaining notes are on the crystal's structure and ground state.", "Without a U, the gap in r²SCAN+rVV10 of a compound with moments on an open d shell can be several times too narrow.", "The magnetic orders were compared without spin–orbit coupling, which is strong on Ru, and can change which is lowest.", "r²SCAN+rVV10 can choose the wrong magnetic order, or give one to a crystal that really has none."], "values": {"sites": {"Ru": {"isomer_shift_mm_per_s": -0.42, "quadrupole_coupling_mm_per_s": -1.57, "Vzz_1e21_V_per_m2": -20.2, "asymmetry": 0, "Vzz_axis": "along c", "contact_hyperfine_field_T": null}}}, "structure": {"cell": {"a": 6.333, "c": 6.661}, "sites": [["Li", "1a", 0, 0, 0], ["Tl", "1d", "1/3", "2/3", 0.5], ["Ru", "1e", "2/3", "1/3", 0], ["Cl", "6l", 0.3533, 0.0489, 0.7955]], "relaxed_in": "r²SCAN+rVV10", "starting_structure": "a calculated one from the Alexandria database"}, "ground_state": {"method": "r²SCAN+rVV10", "program": "dft", "energy_above_hull_meV_per_atom": 58, "magnetic_order": "antiferromagnetic"}, "notes_on_the_results": {"notes": ["At Ru the calculation gives a contact hyperfine field of size 30.3 T.", "By Löwdin's projections, Ru's d orbitals hold 6.57 electrons, and dxy + dx²−y² − (dxz + dyz)/2 − dz² is −0.53, with z along the axis of Vzz. These counts move charge from anions to cations, so they compare only between sites with like neighbours, and to about 0.03 electron. A positive imbalance makes Vzz more positive, but uneven p orbitals, which aren't counted, often outweigh it."]}, "run_times": {"this_property": ["r²SCAN+rVV10 single point with electric field gradients (18 atoms, 96 k-points, spin-polarised): 45 s on 16 vCPUs (Intel Xeon).", "r²SCAN+rVV10 single point (18 atoms, 96 k-points, spin-polarised): 37 s on 16 vCPUs (Intel Xeon).", "Together these used 22 vCPU-minutes."]}}